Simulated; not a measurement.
{"formula": "SnGe7Te8", "space_group": "R3m", "property": "Seebeck coefficient against doping and temperature", "of": {"carriers": "electrons"}, "method": {"name": "Boltzmann equation at a constant relaxation time, on HSE06's bands with spin–orbit coupling, as our own script fitted them to its levels and r²SCAN's", "program": "The DFT code and BoltzTraP2 26.3.1", "known_error": "In our tests on 16 doped crystals with gaps under 1 eV in r²SCAN, it missed 66 measured coefficients by 20 μV/K in the median, and nine in ten by under 70."}, "notes": ["BoltzTraP2 interpolated the bands from 559 k-points that symmetry leaves distinct, and misses further points near the edges by about 5 meV.", "Each mass is that of one parabolic band with as many electrons and the same conductivity or Seebeck coefficient. Those are of the electrons alone, and count the undoped crystal's own among them.", "The values without an axis are for grains of all orientations side by side.", "While one sign of carrier conducts, the coefficient depends on how the relaxation time changes with energy, and not on its length. The second set of values has scattering in proportion to the density of states, which in doped crystals missed measurements by more, nearly always falling short, and sometimes had the wrong sign.", "Doping only moves the Fermi level in the static crystal's bands, which is crude at 10²¹ per cm³. Phonon drag and polarons are left out, and whether the crystal can be so doped or so heated isn't calculated.", "The remaining notes are on the crystal's structure and ground state.", "The ground state's two gaps alone don't show whether spin–orbit coupling has inverted the bands."], "caution": "Some of these results are doubtful; see the notes after them.", "structure": {"cell": {"a": 8.415, "c": 21.837}, "sites": [["Sn", "3a", 0, 0, 0], ["Ge", "3a", 0, 0, 0.4979], ["Ge", "9b", 0.1672, 0.8328, 0.3267], ["Ge", "9b", 0.1662, 0.8338, 0.8279], ["Te", "3a", 0, 0, 0.2611], ["Te", "3a", 0, 0, 0.7614], ["Te", "9b", 0.1619, 0.8381, 0.5923], ["Te", "9b", 0.1685, 0.8315, 0.0964]], "relaxed_in": "r²SCAN+rVV10", "starting_structure": "an ordered model of a disordered alloy, made by putting other elements into a structure from the Materials Project or the Crystallography Open Database and relaxing it with the learned potential PET-OMat"}, "values": {"net_doping_per_cm3": [1e+18, 1e+19, 1e+20, 1e+21], "seebeck_coefficient_microvolt_per_K": {"300 K": [-390, -210, -85, -55], "600 K": [-472, -331, -173, -107], "900 K": [-26, -357, -258, -151]}, "seebeck_coefficient_with_scattering_by_density_of_states_microvolt_per_K": {"300 K": [-299, -130, -26, -12], "600 K": [-388, -224, -69, -19], "900 K": [-70, -250, -121, -34]}, "seebeck_coefficient_by_axis_microvolt_per_K": {"a": {"300 K": [-413, -229, -104, -58], "600 K": [-469, -362, -199, -113], "900 K": [72, -353, -283, -158]}, "c": {"300 K": [-377, -199, -68, -50], "600 K": [-474, -306, -147, -96], "900 K": [-191, -361, -228, -138]}}, "conductivity_over_relaxation_time_1e18_per_ohm_m_s": {"300 K": [0.13, 1.2, 11, 70], "600 K": [0.12, 1.1, 9.5, 70], "900 K": [0.51, 1.0, 8.5, 70]}, "conductivity_over_relaxation_time_by_axis_1e18_per_ohm_m_s": {"a": {"300 K": [0.068, 0.69, 7.4, 64], "600 K": [0.078, 0.71, 7.2, 66], "900 K": [0.48, 0.81, 6.9, 66]}, "c": {"300 K": [0.25, 2.3, 17, 80], "600 K": [0.19, 1.8, 14, 79], "900 K": [0.57, 1.4, 12, 78]}}, "undoped_seebeck_coefficient_microvolt_per_K": {"300 K": 81, "600 K": 85, "900 K": 66}, "undoped_seebeck_coefficient_with_scattering_by_density_of_states_microvolt_per_K": {"300 K": -123, "600 K": -78, "900 K": -2}, "undoped_seebeck_coefficient_by_axis_microvolt_per_K": {"a": {"300 K": 452, "600 K": 256, "900 K": 162}, "c": {"300 K": -320, "600 K": -177, "900 K": -114}}, "undoped_conductivity_over_relaxation_time_1e18_per_ohm_m_s": {"300 K": 6.6e-05, "600 K": 0.043, "900 K": 0.52}, "undoped_conductivity_over_relaxation_time_by_axis_1e18_per_ohm_m_s": {"a": {"300 K": 5.1e-05, "600 K": 0.039, "900 K": 0.51}, "c": {"300 K": 9.5e-05, "600 K": 0.051, "900 K": 0.54}}, "undoped_carriers_of_each_sign_per_cm3": {"300 K": 250000000000000.0, "600 K": 1.8e+17, "900 K": 2.5e+18}, "fermi_level_above_the_conduction_band_bottom_eV": {"300 K": [-0.05, 0.02, 0.14, 0.37], "600 K": [-0.16, -0.04, 0.11, 0.35], "900 K": [-0.24, -0.14, 0.05, 0.32]}, "conductivity_mass_in_electron_masses": {"300 K": [0.22, 0.23, 0.26, 0.41], "600 K": [0.26, 0.26, 0.3, 0.4], "900 K": [0.31, 0.31, 0.33, 0.41]}, "seebeck_mass_in_electron_masses": {"300 K": [0.45, 0.49, 0.64, 1.9], "600 K": [0.63, 0.65, 0.82, 2.0], "900 K": [0.96, 0.97, 1.1, 2.0]}, "highest_power_factor_over_relaxation_time_1e10_W_per_m_K2_s": {"300 K": 21, "600 K": 80, "900 K": 160}, "doping_at_that_power_factor_per_cm3": {"300 K": 1e+21, "600 K": 1e+21, "900 K": 1e+21}, "seebeck_coefficient_at_that_power_factor_microvolt_per_K": {"300 K": -55, "600 K": -107, "900 K": -151}, "with_a_coefficient_of_at_least_100_microvolt_per_K": {"highest_power_factor_over_relaxation_time_1e10_W_per_m_K2_s": {"300 K": 7.6}, "doping_at_that_power_factor_per_cm3": {"300 K": 7e+19}, "seebeck_coefficient_at_that_power_factor_microvolt_per_K": {"300 K": -100}}, "gap_of_these_bands_eV": 0.53}, "ground_state": {"method": "r²SCAN+rVV10", "program": "dft", "energy_above_hull_meV_per_atom": 30, "magnetic_order": "none"}, "notes_on_the_results": {"notes": ["The bands are r²SCAN's, corrected by a fit to HSE06's own levels at 46 k-points. Near the edges the fit misses a point that is left out of it by about 14 meV, on average.", "The bands have a gap of 0.53 eV, against a gap of 0.36 eV in r²SCAN with spin–orbit coupling. HSE06 was made self-consistent on a thin k-mesh, which can widen a narrow gap by about 0.05 eV.", "Within 0.3 eV of their bottom, the conduction bands have minima at Γ (one valley), at Γ (one valley, 0.02 eV higher), at Γ (one valley, 0.07 eV higher) and at Γ (one valley, with one spin, 0.28 eV higher). Near the conduction band's bottom the fit misses one of HSE06's own levels by 30 meV, so a valley there may be only the fit's, and the electrons' masses and coefficients may be well off. Where the coupling parts the spins, a valley that is named for a point may lie beside it.", "The undoped crystal's own electrons and holes change the coefficient by 10 μV/K or more up to 10¹⁸ per cm³ at 600 K and up to 10¹⁹ at 900 K, and the second set's often at heavier doping and lower temperature too. Those values hang on the gap, and on giving electrons and holes the same relaxation time.", "The undoped values hang on the gap, and the coefficient above all on the assumption that electrons and holes have the same relaxation time. At 300, 600 and 900 K the two sets disagree even in its sign, so the bands alone don't settle it. At 300 K they hold only for a perfect crystal, since a real one's defects can outnumber so few carriers.", "The highest power factor is sought among the dopings of 10¹⁷ to 10²¹ per cm³ that give the coefficient the carriers' own sign, and leave the Fermi level within 0.5 eV of the gap. At 300, 600 and 900 K it is still rising at one of those limits. At 300 K its coefficient is under 100 μV/K in size, so the carriers' own conduction of heat would leave a poor thermoelectric.", "The remaining notes are on the crystal's structure and ground state.", "In r²SCAN+rVV10, a gap as narrow as this crystal's is often half the real one, or less."]}, "run_times": {"this_property": ["r²SCAN single point, 2 runs (16 atoms): 9 s (3×3×3 k-mesh) and 27 s (108 k-points) on 4 vCPUs (Intel Xeon 6975P-C).", "r²SCAN single point with band energies, 3 runs (16 atoms, 4×4×4 k-mesh): from 13 s (bands at 3 k-points) to 1.9 min (bands at 50 k-points) on 4 vCPUs, summing to 2.9 min.", "r²SCAN+SOC single point with band energies, 14 runs (16 atoms, 50 k-points): from 24 s (bands at 4 k-points) to 1.7 min (bands at 62 k-points) on 16 vCPUs (AMD EPYC), summing to 17 min.", "Gaussian-process model of a hybrid's correction to the bands, 4 runs: 2 to 6 s each on 4 vCPUs (AMD EPYC), summing to 16 s.", "HSE06+SOC single point with band energies, 6 runs (16 atoms, 2×2×2 k-mesh, light settings): from 2.6 min (bands at 6 k-points) to 4.0 min (bands at 9 k-points) on 32 vCPUs (AMD EPYC), summing to 19 min.", "BoltzTraP2, band interpolation and Boltzmann transport (16 atoms, 34 bands, 559 irreducible k-points): 13 s on 4 vCPUs (AMD EPYC).", "BoltzTraP2, band interpolation and search for valleys (16 atoms, 34 bands, 559 irreducible k-points): 11 s on 4 vCPUs (AMD EPYC).", "Together these used 15 vCPU-hours."]}}